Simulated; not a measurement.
{"formula": "BiCu2O4", "space_group": "I4_1/a", "property": "infrared spectrum", "method": {"name": "PBEsol+U (U = 7 eV on Cu), from the harmonic vibrations at Γ and the Born charges", "program": "dft", "known_error": "In our tests of r²SCAN on 200 measured infrared and Raman lines of 41 crystals, half of the frequencies were within 1.6% and nine in ten within 7%, soft ones worst, but no intensity was compared with a measurement; none of those tests was in PBEsol+U."}, "notes": ["By symmetry, the optical modes are 3Ag + 4Bg + 4Eg, seen in Raman spectra alone; 6Au + 6Eu, seen in infrared spectra alone; and 6Bu, seen in neither.", "The magnetic order has less symmetry than the atoms, and the modes are averaged over its domains, so any splitting that it causes is left out.", "The lines are at their harmonic, transverse frequencies. Stability away from Γ wasn't calculated. Only some are described one by one, mostly the strongest. Intensities are areas, averaged over directions and for a mole of the formula as it's written. A relative one has the largest as 100, and is null where symmetry forbids the line. Brackets give the direction of the field that is absorbed. Only the main shares of the kinetic energy are given. A line with no motion named may still stretch bonds.", "The remaining notes are on the crystal's structure and ground state.", "The ground state's two gaps alone don't show whether spin–orbit coupling has inverted the bands.", "r²SCAN can choose the wrong magnetic order, or give one to a crystal that really has none."], "caution": "Some of these results are doubtful; see the notes after them.", "structure": {"origin_choice": 2, "cell": {"a": 5.782, "c": 9.705}, "sites": [["Bi", "4a", 0, 0.25, 0.125], ["Cu", "8d", 0, 0, 0.5], ["O", "16f", 0.1434, 0.0293, 0.3254]], "relaxed_in": "r²SCAN", "starting_structure": "a calculated one, made by putting other elements into a structure from the Materials Project or the Crystallography Open Database and relaxing it with the learned potential PET-OMat"}, "values": {"infrared_active_lines": 12, "strongest_line_cm-1": null}, "ground_state": {"method": "r²SCAN", "program": "dft", "energy_above_hull_meV_per_atom": 0, "magnetic_order": "antiferromagnetic"}, "notes_on_the_results": {"notes": ["Perturbation theory here doesn't take r²SCAN with spin, so the crystal was relaxed again in PBEsol+U, with a U of 7 eV on Cu. These results are for that crystal, and the structure that is given is the one from which it began. The new cell is 0.5% smaller, and its gap on the k-mesh is 0.14 eV. In PBEsol+U the least direct gap is only 0.21 eV, which is too small for us to rely on the response to a field. So the spectrum's numbers are only as calculated, and none but the number of lines counts as a value.", "Of the other modes, the infrared spectrum allows those at 155, 168 and 180 cm⁻¹, and forbids those at 107, 119, 151, 173, 246, 248, 299, 310, 361, 381, 389, 425, 454, 489, 498 and 553 cm⁻¹.", "The Born charges, as means over directions and each element's atoms, are 4.94 for Bi, 1.17 for Cu and −1.82 for O.", "Spin–orbit coupling may invert the bands, and these values, which leave it out, could then be far off.", "The remaining notes are on the crystal's structure and ground state.", "In its magnetic order, a distortion strains the crystal by up to 1.6% and shifts atoms by up to 0.05 Å, which is averaged out in the structure that is given.", "Without a U, the gap in r²SCAN of a compound with moments on an open d shell can be several times too narrow."]}, "run_times": {"this_property": ["PBEsol+U single point, 4 runs (14 atoms, spin-polarised): from 15 s (36 k-points, light settings) to 37 s (60 k-points) on 4 vCPUs, summing to 89 s.", "PBEsol+U single point, 2 runs (14 atoms, spin-polarised): 26 s (245 k-points) and 28 s (256 k-points) on 16 vCPUs (AMD EPYC).", "PBEsol+U search for the lowest filling of the orbitals, 2 runs (14 atoms, 16 k-points, spin-polarised, light settings): 5 to 44 s each on 4 vCPUs.", "PBEsol+U relaxation (14 atoms, 5×5×5 k-mesh, spin-polarised, 8 steps): 74 s on 16 vCPUs (AMD EPYC).", "PBEsol+U single point with band energies, 3 runs (14 atoms, 245 k-points, spin-polarised): from 32 s (bands at 398 k-points) to 52 s (bands at 122 k-points) on 16 vCPUs (AMD EPYC), summing to 2.0 min.", "PBEsol+U DFPT Γ-point phonons, permittivity and Born charges with their ground state (14 atoms, 245 k-points, spin-polarised): 57 min on 32 vCPUs (Intel Xeon).", "Together these used 32 vCPU-hours."]}}